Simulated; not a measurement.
{"formula": "ZnAlON", "space_group": "Pca2_1", "property": "dielectric response", "method": {"name": "r²SCAN perturbation theory, at 0 K", "program": "dft", "known_error": "In our tests against measurements, in r²SCAN, electronic permittivities of main-group and closed-shell compounds were typically 4% too high (65 crystals), and static ones under 20 were 4% off (85, mostly measured at room temperature)."}, "notes": ["The indices and the reflectance, at normal incidence, hold well below the gap and above the vibrations, and the polarisability is by Clausius and Mossotti's relation. A single permittivity is a mean over directions, and the single index and the reflectance follow from the mean electronic permittivity. The principal indices are listed lowest first, and the birefringence is their spread.", "Tensors have x along a and y in the plane of a and b, and a Born tensor is that of the atom at its site's listed position, with a row for each direction of the field.", "The listed frequencies are harmonic, at Γ and transverse, with each degenerate set given once. Stability away from Γ wasn't calculated.", "The static permittivity is for a cell that keeps its shape, so it leaves out any part from a piezoelectric strain.", "The remaining notes are on the crystal's structure and ground state.", "The gap in r²SCAN is typically 20 to 30% too narrow, by our tests."], "caution": "Some of these results are doubtful; see the notes after them.", "values": {"static_permittivity": 8.37, "electronic_permittivity": 4.23, "ionic_permittivity": 4.13, "refractive_index": 2.06, "principal_refractive_indices": [1.936, 2.106, 2.124], "birefringence": 0.188, "reflectance_below_the_gap": 0.12, "electronic_polarisability_Å3_per_formula_unit": 5.95, "static_permittivity_tensor": [[8.58, 0, 0], [0, 6.95, 0], [0, 0, 9.57]], "electronic_permittivity_tensor": [[4.44, 0, 0], [0, 3.75, 0], [0, 0, 4.51]], "born_charges_e": [{"site": "Zn", "mean": 1.68, "tensor": [[1.93, 0.53, 0.22], [0.26, 1.12, -0.22], [0.32, -0.39, 1.99]]}, {"site": "Al", "mean": 2.72, "tensor": [[2.51, -0.26, -0.13], [-0.15, 3.15, 0], [-0.1, 0.03, 2.49]]}, {"site": "O", "mean": -2.1, "tensor": [[-2.04, -0.39, 0.09], [-0.36, -2.14, -0.29], [0.17, -0.26, -2.1]]}, {"site": "N", "mean": -2.3, "tensor": [[-2.4, 0.01, -0.04], [0.2, -2.13, 0.09], [0.02, 0, -2.37]]}], "infrared_active_frequencies_cm-1": [69, 103, 125, 126, 128, 141, 178, 226, 243, 258, 279, 318, 328, 415, 424, 436, 439, 456, 502, 520, 543, 544, 579, 598, 639, 650, 661, 662, 708, 738, 829, 838, 907], "permittivity_that_each_adds": [0.48, 0.12, 0.06, 0.01, 0.05, 0.01, 0.02, 0.01, 0.02, 0.3, 0.0, 0.02, 0.0, 0.15, 0.02, 0.14, 0.7, 0.46, 0.01, 0.0, 0.29, 0.03, 0.05, 0.03, 0.27, 0.27, 0.08, 0.06, 0.01, 0.18, 0.21, 0.05, 0.01], "other_optical_frequencies_cm-1": [95, 171, 196, 290, 344, 385, 442, 493, 561, 680, 725, 838], "highest_polar_longitudinal_frequency_cm-1": 936}, "structure": {"cell": {"a": 5.38, "b": 7.073, "c": 5.049}, "sites": [["Zn", "4a", 0.1588, 0.0651, 0], ["Al", "4a", 0.0774, 0.6168, 0.1065], ["O", "4a", 0.1296, 0.5533, 0.7621], ["N", "4a", 0.0265, 0.1465, 0.6612]], "relaxed_in": "r²SCAN", "starting_structure": "a calculated one from the Open Quantum Materials Database"}, "ground_state": {"method": "r²SCAN", "program": "dft", "energy_above_hull_meV_per_atom": 65, "magnetic_order": "none"}, "notes_on_the_results": {"notes": ["The k-mesh may be coarse for the vibrations. It wasn't refined further, since a small error in their forces would change the static permittivity by under 4%.", "Of the 4.13 that the ions add to the mean permittivity, 0.70 comes from the vibration at 439 cm⁻¹ (kinetic energy 76% N and 14% Zn), 0.48 from that at 69 cm⁻¹ (75% Zn, 12% Al and 10% O) and 0.46 from that at 456 cm⁻¹ (77% N and 16% Zn). The polar vibrations' mean frequency, weighted by what each adds and taken over inverse squares, is 174 cm⁻¹.", "The lowest optical vibration's kinetic energy is 75% Zn, 12% Al and 10% O, and the highest one's 71% N and 29% Al.", "The remaining notes are on the crystal's structure and ground state.", "The crystal lies 65 meV per atom above another structure of this formula, one from OQMD in space group Pmc2_1."]}, "run_times": {"this_property": ["r²SCAN DFPT Γ-point phonons, permittivity and Born charges with their ground state (16 atoms, 72 k-points, further k-points of its own for the field's response): 36 s on 16 vCPUs (AMD EPYC)."]}}